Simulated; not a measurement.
{"formula": "Ca2Ga2SiO6(OH)2", "space_group": "I-42m", "property": "Seebeck coefficient against doping and temperature", "of": {"carriers": "electrons"}, "method": {"name": "Boltzmann equation at a constant relaxation time, on HSE06's bands with spin–orbit coupling, as our own script fitted them to its levels and r²SCAN's", "program": "The DFT code and BoltzTraP2 26.3.1", "known_error": "In our only tests with gaps over 1 eV in r²SCAN, on three oxides and TiCoSb, whose gaps reach 2.2 eV, it fell short of all 14 measured coefficients, typically by a third."}, "notes": ["BoltzTraP2 interpolated the bands from 68 k-points that symmetry leaves distinct, and misses further points near the edges by about 1 meV.", "Each mass is that of one parabolic band with as many electrons and the same conductivity or Seebeck coefficient.", "The values without an axis are for grains of all orientations side by side.", "While one sign of carrier conducts, the coefficient depends on how the relaxation time changes with energy, and not on its length. The second set of values has scattering in proportion to the density of states, which in doped crystals missed measurements by more, nearly always falling short, and sometimes had the wrong sign.", "The highest power factor is sought among the dopings of 10¹⁷ to 10²¹ per cm³ that give the coefficient the carriers' own sign, and leave the Fermi level within 0.5 eV of the gap.", "Doping only moves the Fermi level in the static crystal's bands, which is crude at 10²¹ per cm³. Phonon drag and polarons are left out, and whether the crystal can be so doped or so heated isn't calculated.", "The remaining notes are on the crystal's structure and ground state.", "The gap in r²SCAN is typically 20 to 30% too narrow, by our tests."], "caution": "Some of these results are doubtful; see the notes after them.", "structure": {"cell": {"a": 8.935, "c": 8.91}, "sites": [["Ca", "8i", 0.1399, 0.1399, 0.3576], ["Ga", "8f", 0.2559, 0, 0], ["H", "8i", 0.1845, 0.1845, 0.6591], ["Si", "4d", 0, 0.5, 0.25], ["O", "8i", 0.1145, 0.1145, 0.6172], ["O", "8i", 0.1497, 0.1497, 0.0896], ["O", "16j", 0.0867, 0.3763, 0.8536]], "relaxed_in": "r²SCAN", "starting_structure": "a calculated one from the Materials Project"}, "values": {"net_doping_per_cm3": [1e+18, 1e+19, 1e+20, 1e+21], "seebeck_coefficient_microvolt_per_K": {"300 K": [-392, -202, -63, null], "600 K": [-482, -287, -116, null], "900 K": [-536, -339, -157, null]}, "seebeck_coefficient_with_scattering_by_density_of_states_microvolt_per_K": {"300 K": [-343, -160, -40, null], "600 K": [-433, -240, -80, null], "900 K": [-485, -289, -114, null]}, "seebeck_coefficient_by_axis_microvolt_per_K": {"a": {"300 K": [-392, -202, -63, null], "600 K": [-482, -287, -116, null], "900 K": [-536, -340, -158, null]}, "c": {"300 K": [-392, -202, -63, null], "600 K": [-482, -287, -116, null], "900 K": [-536, -339, -157, null]}}, "conductivity_over_relaxation_time_1e18_per_ohm_m_s": {"300 K": [0.061, 0.6, 5.7, null], "600 K": [0.059, 0.59, 5.6, null], "900 K": [0.057, 0.57, 5.5, null]}, "conductivity_over_relaxation_time_by_axis_1e18_per_ohm_m_s": {"a": {"300 K": [0.061, 0.6, 5.7, null], "600 K": [0.059, 0.58, 5.6, null], "900 K": [0.057, 0.57, 5.5, null]}, "c": {"300 K": [0.061, 0.61, 5.8, null], "600 K": [0.06, 0.59, 5.7, null], "900 K": [0.058, 0.57, 5.5, null]}}, "fermi_level_above_the_conduction_band_bottom_eV": {"300 K": [-0.05, 0.02, 0.16, null], "600 K": [-0.16, -0.03, 0.15, null], "900 K": [-0.29, -0.1, 0.13, null]}, "conductivity_mass_in_electron_masses": {"300 K": [0.46, 0.47, 0.49, null], "600 K": [0.48, 0.48, 0.5, null], "900 K": [0.49, 0.49, 0.51, null]}, "seebeck_mass_in_electron_masses": {"300 K": [0.45, 0.45, 0.46, null], "600 K": [0.46, 0.46, 0.47, null], "900 K": [0.46, 0.46, 0.47, null]}, "highest_power_factor_over_relaxation_time_1e10_W_per_m_K2_s": {"300 K": 2.8, "600 K": 7.7, "900 K": 14}, "doping_at_that_power_factor_per_cm3": {"300 K": 3e+19, "600 K": 7e+19, "900 K": 1e+20}, "seebeck_coefficient_at_that_power_factor_microvolt_per_K": {"300 K": -129, "600 K": -136, "900 K": -137}, "gap_of_these_bands_eV": 5.54}, "ground_state": {"method": "r²SCAN", "program": "dft", "energy_above_hull_meV_per_atom": 0, "magnetic_order": "none"}, "notes_on_the_results": {"notes": ["The bands are r²SCAN's, corrected by a fit to HSE06's own levels at 35 k-points. Near the edges the fit misses a point that is left out of it by about 1 meV, on average.", "The bands have a gap of 5.54 eV, against a gap of 4.36 eV in r²SCAN with spin–orbit coupling.", "Within 0.3 eV of their bottom, the conduction bands have minima at Γ (one valley).", "A null Seebeck coefficient at one doping is where the Fermi level would lie over 0.5 eV beyond the gap, which wasn't calculated.", "The remaining notes are on the crystal's structure and ground state.", "The crystal's relaxation began in space group I-4 with 30 atoms in the primitive cell, and ended within 0.03 Å of the higher symmetry of space group I-42m."]}, "run_times": {"this_property": ["r²SCAN+SOC single point with band energies, 4 runs (30 atoms, 3×3×3 k-mesh): from 11 s (bands at 5 k-points) to 2.1 min (bands at 52 k-points) on 16 vCPUs, summing to 3.3 min.", "Gaussian-process model of a hybrid's correction to the bands, 3 runs: 1 to 2 s each on 4 vCPUs (AMD EPYC), summing to 4 s.", "HSE06+SOC single point with band energies, 5 runs (30 atoms, 16 k-points, bands at 6 k-points, light settings): 2.3 to 4.5 min each on 32 vCPUs (Intel Xeon), summing to 16 min.", "BoltzTraP2, band interpolation and Boltzmann transport (30 atoms, 36 bands, 68 irreducible k-points): 9 s on 4 vCPUs (AMD EPYC).", "BoltzTraP2, band interpolation and search for valleys (30 atoms, 36 bands, 68 irreducible k-points): 3 s on 4 vCPUs (AMD EPYC).", "Together these used 9.3 vCPU-hours."]}}